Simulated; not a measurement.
{"formula": "Fe2OF2", "space_group": "C2/c", "property": "altermagnetism and spin splitting", "method": {"name": "r²SCAN+U (U = 2.5 eV on Fe)", "program": "dft", "known_error": "Its classing of a given order agreed with a second analysis for all 137 antiferromagnets in our tests, and r²SCAN overstated the largest splitting by 40% in the one metal that we set against photoemission (Yang et al., arXiv:2405.12575)."}, "notes": ["In the calculated order, spins are opposed in all of the Fe1–Fe1 pairs at 2.90 Å and in none of the Fe3–Fe3 pairs at 2.91 Å. An element's sites are numbered as they come in the structure. The real crystal's pattern can be another.", "The remaining notes are on the crystal's structure and ground state.", "In our tests on five chlorides and bromides, the gap in r²SCAN with a U was up to 1.5 eV too narrow. We have tested no fluoride, whose gap may be several eV too narrow.", "r²SCAN+U can choose the wrong magnetic order, or give one to a crystal that really has none."], "caution": "The crystal's structure or ground state is in some doubt; see the notes after the results.", "structure": {"cell": {"a": 9.315, "b": 5.336, "c": 14.155, "beta": 91.74}, "sites": [["Fe", "8f", 0.0094, 0.0387, 0.3525], ["Fe", "8f", 0.1372, 0.4549, 0.6881], ["Fe", "8f", 0.1521, 0.4996, 0.4793], ["O", "4e", 0, 0.7841, 0.25], ["O", "8f", 0.0145, 0.3676, 0.0902], ["F", "8f", 0.1758, 0.1987, 0.2557], ["F", "8f", 0.1598, 0.1621, 0.5767], ["F", "8f", 0.1914, 0.1335, 0.9208]], "relaxed_in": "r²SCAN+U (U = 2.5 eV on Fe)", "starting_structure": "a calculated one from the Materials Project"}, "values": {"is_altermagnet": true, "largest_spin_moment_within_a_sphere_μB": 3.4, "wave_type": "d", "mean_splitting_in_the_top_1_eV_of_filled_states_eV": 0.026, "mean_splitting_in_the_bottom_1_eV_of_empty_states_eV": 0.052, "largest_splitting_in_those_filled_states_eV": 0.116, "is_clearly_below_other_sorts_of_order": true, "best_other_order_less_best_altermagnet_meV_per_magnetic_atom": 4.8}, "ground_state": {"method": "r²SCAN+U", "program": "dft", "energy_above_hull_meV_per_atom": 43, "magnetic_order": "antiferromagnetic"}, "notes_on_the_results": {"notes": ["It is an altermagnet, of d-wave type. No translation or inversion takes one spin's atoms to the other's, but a twofold rotation does. So the two spins' bands are split, with a sign that changes across two surfaces through Γ. Of the orders that were searched, the best that isn't an altermagnet lies 4.8 meV per Fe higher. That compares the best order of each sort on the structure and k-points of the search's rougher runs, and so leaves out what each gains by relaxing. An order that alternates from cell to cell is no altermagnet. For each of the 5 distinct ways to double the cell, the one that is most like this order was also run, with no atom moved from this order's own relaxed structure. The lowest of those, which alternates across the (001) planes, lies 9.1 meV per Fe higher. The energy that is given for the best other order counts the lowest of the doubled cells too.", "The splittings leave out spin–orbit coupling, and are between each band and the same band of the other spin at its k-point. A mean splitting is over a mesh of 251 k-points that is skewed to keep off the planes where symmetry allows no splitting. The largest splitting found in the top 1 eV of the filled states is 0.12 eV, between −0.12 and 0.00 eV from the valence top, at the zone-boundary point k = (0.5, 0.5, 0). Bands are paired in order of energy, which understates a splitting where they cross. Here k is in the reciprocal axes of the conventional cell.", "The remaining notes are on the crystal's structure and ground state.", "The lowest calculated mixture of competing phases rests on the fitted energy of Fe, with which that metal's compounds are usually off by 0.1 eV for each of its atoms, and seldom by over 0.3. Alloys and other metal-rich compounds of Fe are left out in r²SCAN+U, and one of them might lower the mixture."]}, "run_times": {"this_property": ["r²SCAN+U single point with band energies (30 atoms, 120 k-points, bands at 125 k-points, spin-polarised): 61 s on 16 vCPUs (AMD EPYC).", "r²SCAN+U single point, 6 runs (spin-polarised): from 28 s (30 atoms, 72 k-points) to 2.0 min (60 atoms, 36 k-points) on 16 vCPUs (AMD EPYC), summing to 8.4 min.", "Together these used 2.5 vCPU-hours."]}}